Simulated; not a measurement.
{"formula": "Na14Mg2O9", "space_group": "P-3", "property": "refractive index and optical absorption", "method": {"name": "r²SCAN by independent particles, moved to HSE06's gap, without excitons, local fields, phonons or spin–orbit coupling", "program": "dft", "known_error": "In our tests on 54 crystals with direct gaps over 1.2 eV, it missed the refractive index measured below the gap by 3% on average, while Abbe numbers were about a quarter too high, and absorption near the edge was often only half the measured."}, "notes": ["The onsets share the error of HSE06's gap. In our tests on 150 semiconductors to which it gave 1 to 4 eV, HSE06 missed the measured gap by 0.3 eV on average, and was up to about 1 eV too narrow in ionic ones.", "The remaining notes are on the crystal's structure and ground state.", "The gap in r²SCAN is typically 20 to 30% too narrow, by our tests."], "values": {"refractive_index_at_long_wavelengths": 1.62, "electronic_permittivity": 2.62, "refractive_index_at_589_nm": 1.66, "refractive_index_at_589_nm_by_polarisation": {"across c": 1.67, "along c": 1.66}, "birefringence_at_long_wavelengths": 0.007, "birefringence_at_589_nm": 0.008, "abbe_number": 17, "onset_of_direct_absorption_at_1_per_μm_eV": 3.53, "onset_above_band_gap_eV": 0.08, "onset_of_direct_absorption_at_10_per_μm_eV": 4.08, "direct_absorption_at_589_nm_per_μm": 0, "efficiency_of_an_ideal_solar_cell_0.5_μm_thick_by_direct_absorption_percent": 1.1}, "structure": {"cell": {"a": 6.566, "c": 9.259}, "sites": [["Na", "2c", 0, 0, 0.2517], ["Na", "6g", 0.0412, 0.3614, 0.0908], ["Na", "6g", 0.0696, 0.6927, 0.4088], ["Mg", "2d", "1/3", "2/3", 0.7377], ["O", "1a", 0, 0, 0], ["O", "2d", "1/3", "2/3", 0.9542], ["O", "6g", 0.0607, 0.6954, 0.6642]], "relaxed_in": "r²SCAN", "starting_structure": "a calculated one from the Alexandria database"}, "ground_state": {"method": "r²SCAN", "program": "dft", "energy_above_hull_meV_per_atom": 3, "magnetic_order": "none"}, "notes_on_the_results": {"notes": ["Every transition is moved up by 0.91 eV, which makes the least direct gap 3.47 eV, as in HSE06. That is also its band gap, to within 0.02 eV.", "The transition across r²SCAN's least direct gap, at Γ, is weak: its Kane energy 2|p|²/m is 0.97 eV, as a mean over polarisations (1.4 across c and 0.00 along c). That is summed over the 2 transitions within about 0.03 eV of the lowest. The first transition at that point whose mean Kane energy is 1 eV or more lies 0.27 eV higher.", "The polarisations' onsets lie close together: their spread, from where one reaches 1 per μm to where all do, is 0.08 eV.", "Up to 10 eV, the mean ε₂, smoothed by 0.1 eV, has peaks of 1.5 at 5.7 eV and 2.4 at 7.1 eV."]}, "run_times": {"this_property": ["HSE06 single point (25 atoms, 24 k-points): 24 s on 16 vCPUs (Intel Xeon).", "r²SCAN single point with independent-particle optics (25 atoms, 48 k-points, 175 bands, k·p interpolation between the k-points): 78 s on 4 vCPUs (Intel Xeon).", "r²SCAN single point with independent-particle optics (25 atoms, 48 k-points, 1 k-point for the optics, 40 empty bands): 24 s on 4 vCPUs (Intel Xeon).", "Together these used 13 vCPU-minutes."]}}